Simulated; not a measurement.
{"formula": "PdPt3Al4", "space_group": "R3", "property": "orbital make-up of the electronic states", "method": {"name": "r²SCAN, with Löwdin's projections of the states", "program": "our DFT code", "known_error": "In our tests on 61 crystals, our DFT code and VASP agreed within 0.05 eV on a centre and 1 point on a share nine times in ten, but another choice of orbitals often changes a share by 10 to 60% of itself, and typically moves a centre by 0.1 eV, or by 0.3 for an early metal's d and 0.7 for a metal's p."}, "notes": ["Our DFT code projects the states on free atoms' orbitals, made orthogonal by Löwdin's method, and our own script averages over energy, so counts and shares are approximate.", "A shell's centre is the mean energy of the middle 80% of its filled states, over all its element's atoms, and its marks are the means around their 10% and 90% points. Its count includes its share of the bonds, so a formally empty shell has one too.", "Energies are from the Fermi level, and states are counted down to −12 eV, or −17 for Al 3p. A shell may have gaps between its marks, so its centre is a mean and needn't be a level. Weight in a distant band can pull a mark far out, and the centre too.", "Densities of states are of both spins, and are converged to about 5%, except beside narrow peaks and in dips. Those at the Fermi level are averaged over about 0.1 eV, so beside a steep edge they take in its tail.", "The rest of the states lies in shells that aren't named, such as most elements' outer s, or in no orbital, as between the atoms. Most metals' empty p shells aren't projected on, so their neighbours' counts and shares take in part of that weight.", "These states are calculated without spin–orbit coupling, which would split Pt 5d."], "structure": {"cell": {"a": 6.876, "c": 8.482}, "sites": [["Pd", "3a", 0, 0, 0], ["Pt", "9b", 0.036, 0.7659, 0.4628], ["Al", "3a", 0, 0, 0.6915], ["Al", "9b", 0.1026, 0.3952, 0.8998]], "relaxed_in": "r²SCAN", "starting_structure": "a calculated one from the Open Quantum Materials Database"}, "values": {"filled_shells": {"Pd 4d": {"electrons_per_atom": 9.3, "centre_eV": -3.76, "lower_mark_eV": -5.8, "upper_mark_eV": -2.0}, "Pt 5d": {"electrons_per_atom": 9.1, "centre_eV": -4.03, "lower_mark_eV": -6.2, "upper_mark_eV": -2.0}, "Al 3p": {"electrons_per_atom": 2.2, "centre_eV": -4.44, "lower_mark_eV": -8.4, "upper_mark_eV": -0.7}}, "states_at_the_fermi_level_per_eV_per_atom": 0.17, "mean_states_per_eV_per_atom_in_ranges_from_the_fermi_level": {"−1.5 to 0 eV": 0.37, "−0.3 to 0 eV": 0.34, "0 to 0.3 eV": 0.095, "0 to 1.5 eV": 0.17}, "shares_at_the_fermi_level_percent": {"Al 3p": 47, "Pt 5d": 27, "Pd 4d": 7, "the rest": 19}, "states_at_the_fermi_level_per_eV_per_atom_of_its_element": {"Pd 4d": 0.094, "Pt 5d": 0.13, "Al 3p": 0.16}}, "ground_state": {"method": "r²SCAN", "program": "our DFT code", "energy_above_hull_meV_per_atom": 0, "magnetic_order": "none"}, "notes_on_the_results": {"notes": ["Within 1.5 eV of the Fermi level the density of states, per eV and atom and averaged over about 0.1 eV, is highest (0.43) at −0.30 eV. Within 1.5 eV of the Fermi level it is lowest (0.072) at +0.35 eV."]}, "run_times": {"this_property": ["Our DFT code, r²SCAN single point with density of states (8 atoms, 7×7×7 k-mesh, 14×14×14 k-mesh for the density of states): 34 s on 16 vCPUs (AMD EPYC)."]}}